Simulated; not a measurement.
{"formula": "Al8BC5", "space_group": "R-3m", "property": "orbital make-up of the electronic states", "method": {"name": "r²SCAN, with Löwdin's projections of the states", "program": "our DFT code", "known_error": "In our tests on 61 crystals, our DFT code and VASP agreed within 0.05 eV on a centre and 1 point on a share nine times in ten, but another choice of orbitals often changes a share by 10 to 60% of itself, and typically moves a centre by 0.1 eV, or by 0.3 for an early metal's d and 0.7 for a metal's p."}, "notes": ["Our DFT code projects the states on free atoms' orbitals, made orthogonal by Löwdin's method, and our own script averages over energy, so counts and shares are approximate.", "A shell's centre is the mean energy of the middle 80% of its filled states, over all its element's atoms, and its marks are the means around their 10% and 90% points. Its count includes its share of the bonds, so a formally empty shell has one too.", "Energies are from the Fermi level, and states are counted down to −17 eV. A shell may have gaps between its marks, so its centre is a mean and needn't be a level. Weight in a distant band can pull a mark far out, and the centre too.", "Densities of states are of both spins, and are converged to about 5%, except beside narrow peaks and in dips. Those at the Fermi level are averaged over about 0.1 eV, so beside a steep edge they take in its tail.", "The rest of the states lies in shells that aren't named, such as most elements' outer s, or in no orbital, as between the atoms."], "structure": {"cell": {"a": 3.365, "c": 50.509}, "sites": [["Al", "6c", 0, 0, 0.0658], ["Al", "6c", 0, 0, 0.147], ["Al", "6c", 0, 0, 0.3547], ["Al", "6c", 0, 0, 0.4355], ["B", "3a", 0, 0, 0], ["C", "3b", 0, 0, 0.5], ["C", "6c", 0, 0, 0.1091], ["C", "6c", 0, 0, 0.3933]], "relaxed_in": "r²SCAN", "starting_structure": "a calculated one from the Materials Project"}, "values": {"filled_shells": {"Al 3p": {"electrons_per_atom": 1.5, "centre_eV": null, "lower_mark_eV": null, "upper_mark_eV": -1.2}, "B 2p": {"electrons_per_atom": 3.0, "centre_eV": -2.36, "lower_mark_eV": -6.1, "upper_mark_eV": -0.3}, "C 2p": {"electrons_per_atom": 3.9, "centre_eV": -2.69, "lower_mark_eV": -5.7, "upper_mark_eV": -0.6}}, "states_at_the_fermi_level_per_eV_per_atom": 0.22, "mean_states_per_eV_per_atom_in_ranges_from_the_fermi_level": {"−1.5 to 0 eV": 0.45, "−0.3 to 0 eV": 0.33, "0 to 0.3 eV": 0.095, "0 to 1.5 eV": 0.045}, "shares_at_the_fermi_level_percent": {"C 2p": 65, "B 2p": 19, "Al 3p": 11, "the rest": 5}, "states_at_the_fermi_level_per_eV_per_atom_of_its_element": {"Al 3p": 0.041, "B 2p": 0.61, "C 2p": 0.41}}, "ground_state": {"method": "r²SCAN", "program": "our DFT code", "energy_above_hull_meV_per_atom": 59, "magnetic_order": "none"}, "notes_on_the_results": {"notes": ["Part of Al 3p lies far down, among the s bands, which pull its lower mark down to −11.8 eV, and can pull its centre too, which comes out at −5.81 eV, so neither is given as a value.", "Within 1.5 eV of the Fermi level the density of states, per eV and atom and averaged over about 0.1 eV, is highest (0.54) at −1.25 eV. Within 1.5 eV of the Fermi level it is lowest (0.023) at the upper end of that range."]}, "run_times": {"this_property": ["Our DFT code, r²SCAN single point with density of states (14 atoms, 12×12×12 k-mesh, 22×22×22 k-mesh for the density of states): 44 s on 16 vCPUs (AMD EPYC)."]}}